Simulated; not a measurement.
{"formula": "FrSeO2F", "space_group": "P2_1/m", "property": "refractive index and optical absorption", "method": {"name": "r²SCAN by independent particles, moved to HSE06's gap, without excitons, local fields, phonons or spin–orbit coupling", "program": "dft", "known_error": "In our tests on 54 crystals with direct gaps over 1.2 eV, it missed the refractive index measured below the gap by 3% on average, while Abbe numbers were about a quarter too high, and absorption near the edge was often only half the measured."}, "notes": ["Local fields, which are strong in a molecule or a molecular ion, would lower the index most along its bonds, and can halve the birefringence.", "Coordinates of k are in the reciprocal axes of the conventional cell.", "The remaining notes are on the crystal's structure and ground state.", "Nearly all the compounds of Fr from which the hull is built are copies of like elements' compounds, so a missing competing phase is likelier than usual.", "The gap in r²SCAN is typically 20 to 30% too narrow, by our tests."], "values": {"refractive_index_at_long_wavelengths": 1.63, "electronic_permittivity": 2.66, "refractive_index_at_589_nm": 1.65, "refractive_index_at_589_nm_by_polarisation": {"at 23° from c": 1.57, "at 39° from a": 1.65, "along b": 1.73}, "birefringence_at_long_wavelengths": 0.144, "birefringence_at_589_nm": 0.156, "abbe_number": 41, "onset_of_direct_absorption_at_1_per_μm_eV": 5.08, "onset_above_band_gap_eV": 0.02, "onset_of_direct_absorption_at_10_per_μm_eV": 5.73, "direct_absorption_at_589_nm_per_μm": 0, "efficiency_of_an_ideal_solar_cell_0.5_μm_thick_by_direct_absorption_percent": 0.0}, "structure": {"cell": {"a": 4.92, "b": 6.609, "c": 7.757, "beta": 106.43}, "sites": [["Fr", "2e", 0.1678, 0.25, 0.319], ["Se", "2e", 0.4265, 0.25, 0.8581], ["O", "4f", 0.3507, 0.0496, 0.7285], ["F", "2e", 0.822, 0.25, 0.8951]], "relaxed_in": "r²SCAN", "starting_structure": "a guess, made by putting other elements into another crystal's structure, with its cell estimated from like compounds, by learned potentials and a fit to DFT's volumes"}, "ground_state": {"method": "r²SCAN", "program": "dft", "energy_above_hull_meV_per_atom": 0, "magnetic_order": "none"}, "notes_on_the_results": {"notes": ["Every transition is moved up by 1.04 eV, which makes the least direct gap 5.06 eV, as in HSE06. That is also its band gap.", "The transition across r²SCAN's least direct gap, at the zone-boundary point k = (0.5, 0, −0.5), is weak: its Kane energy 2|p|²/m is 0.39 eV, as a mean over polarisations. The first transition at that point whose mean Kane energy is 1 eV or more lies 0.58 eV higher.", "Some polarisation reaches 1 per μm at 5.06 eV, and at 5.58 eV all of them do, a spread of 0.51 eV. The first polarisation lies at 7° from a and the last along b, 90° apart.", "Up to 12 eV, the mean ε₂, smoothed by 0.1 eV, has peaks of 1.1 at 6.1 eV, 2.6 at 7.5 eV, 1.5 at 8.4 eV and 2.6 at 11.1 eV.", "The onsets share the error of HSE06's gap. In our tests on crystals other than halides to which it gave 4 to 6 eV, HSE06 missed 14 measured band gaps by 0.4 eV on average, nearly always too narrow, and 28 edges of absorption by as much, either way."]}, "run_times": {"this_property": ["HSE06 single point with band energies (10 atoms, 24 k-points, bands at 5 k-points): 16 s on 16 vCPUs (Intel Xeon).", "r²SCAN single point with independent-particle optics, 2 runs (10 atoms, 72 k-points): 24 s (1 k-point for the optics, 23 empty bands) and 6.0 min (45 empty bands, k·p interpolation between the k-points) on 4 vCPUs (Intel Xeon).", "Together these used 30 vCPU-minutes."]}}